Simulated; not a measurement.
{"formula": "PtSn", "space_group": "P6_3/mmc", "property": "relaxed structure and ground state", "method": {"name": "PBE0", "program": "dft", "in_general": "The crystal is relaxed with density functional theory in a plane-wave PAW code, using PBE0, a hybrid functional with a quarter of exact exchange, with spin. DFT starts from a learned potential's guess (PET-MAD or PET-OMat) where that lies near the starting structure, and from the starting structure too where the guess goes far. A few collinear magnetic orders are tried wherever a moment survives, and the relaxation keeps the starting symmetry unless such an order lowers it. All this is at 0 K, for perfectly ordered crystals, without zero-point energy, spin–orbit coupling, a Hubbard U or long-range dispersion forces. Here r²SCAN relaxes each crystal first and searches its magnetic orders. PBE0 then relaxes it again on a coarser k-mesh, and its energy is corrected to the usual mesh by the change that r²SCAN shows between the two. In HSE06, where we tested it, that leaves an error of about 2 meV per atom in an insulator, and up to 20 in a metal. Where both functionals give a crystal no moments and a gap of over 0.15 eV, and r²SCAN shows that the coarser mesh displaces its structure, that is corrected in the same way."}, "notes": ["PBE0 began from r²SCAN's result, and ran on a coarser k-mesh. Its energy is corrected to the usual mesh by the change that r²SCAN shows between the two, which in a metal leaves it uncertain by 5 to 20 meV per atom."], "values": {"volume_Å3_per_atom": 20.15, "density_g_per_cm3": 12.93, "formation_energy_eV_per_atom": -0.694, "band_gap_eV": 0.0, "magnetic_order": "none"}, "structure": {"cell": {"a": 4.124, "c": 5.472}, "sites": [["Pt", "2a", 0, 0, 0], ["Sn", "2c", "1/3", "2/3", 0.25]], "relaxed_in": "PBE0", "starting_structure": "a measured one from the Crystallography Open Database", "before_relaxation": {"space_group": "P6_3/mmc", "cell": {"a": 4.108, "c": 5.45}, "sites": [["Pt", "2a", 0, 0, 0], ["Sn", "2c", "1/3", "2/3", 0.25]]}}, "measured": ["Measured at an unlisted temperature: a = 4.108 Å and c = 5.450 Å (Durussel et al., Journal of Alloys and Compounds 215, 175, 1994; COD 1539840). The relaxed volume is 1.2% larger."], "notes_on_the_results": {"notes": ["Relaxed PtSn: space group P6_3/mmc, 4 atoms in the primitive cell, 20.15 Å³ per atom, 12.93 g/cm³", "Neighbours: Pt has 2 Pt at 2.74 Å and 6 Sn at 2.75 Å. Sn has 6 Pt at 2.75 Å. The shortest Sn–Sn distance is 3.63 Å.", "Formation energy: −0.694 eV per atom, from fcc Pt (space group Fm-3m, ferromagnetic in the lowest state that our search found in PBE0, unlike the real metal) and grey Sn (space group Fd-3m).", "Magnetism: no moments. No lower state with moments came from a search in r²SCAN, or from a start with high spins in PBE0.", "r²SCAN had relaxed the crystal to 20.29 Å³ per atom.", "Band gap (PBE0): none, so it is a metal."]}, "run_times": {"this_calculation": ["r²SCAN single point, 6 runs (4 atoms): from 3 s (180 k-points, spin-polarised) to 7 s (3,072 k-points) on 4 vCPUs (AMD EPYC), summing to 24 s.", "r²SCAN relaxation (4 atoms, 567 k-points, 5 steps): 5 s on 4 vCPUs (AMD EPYC).", "r²SCAN relaxation (4 atoms, 3,072 k-points, 4 steps): 6 s on 16 vCPUs (AMD EPYC).", "PBE0 single point, 3 runs (4 atoms, 384 k-points): from 18 s to 3.2 min (spin-polarised) on 16 vCPUs, summing to 4.2 min.", "PBE0 relaxation (4 atoms, 384 k-points, 5 steps): 3.0 min on 16 vCPUs (Intel Xeon).", "Together these used 2.0 vCPU-hours."]}}